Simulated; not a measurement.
{"formula": "Sc2RhIr", "space_group": "Fm-3m", "property": "optical response and colour of a metal", "method": {"name": "r²SCAN", "program": "dft", "known_error": "In our tests on 21 metals, its reflectance near 633 nm missed the measured one by 4 percentage points in the median, but by 19 to 28 in copper, TiN and AuAl₂, and in an earlier test by 38 in VN."}, "notes": ["The spectrum is that of independent particles, without local fields or spin–orbit coupling. The free electrons' damping isn't calculated, but taken as 0.1 eV. The transitions between bands are smeared by 0.1 eV, and their lifetimes, which would smooth peaks and dips, are left out.", "A reflectance is a flat surface's at normal incidence, and the colour is that of its mirror reflection in daylight. They and ε are means over polarisations. The film is free-standing and has that mean ε, and the sunlight is AM1.5G. The sphere is far smaller than the wavelength, and a value for a range is a mean over photon energy. The dip is the lowest clear local minimum from 390 to 750 nm, and its place is only rough.", "The lowest plasmon is taken as the first energy at which ε₁ rises through zero with an ε₂ under 2, or under 5 if that zero is sharp. The strongest peak of energy loss can lie far higher. Over 8 eV ε₁ often grazes zero, so the plasmon can be many eV wide, and another zero could have counted. Its energy hasn't been tested against measurement."], "values": {"unscreened_plasma_energy_of_free_electrons_eV": 3.85, "lowest_plasmon_eV": 11.25, "interband_onset_eV": null, "reflectance_percent": {"450 nm": 31, "550 nm": 49, "633 nm": 64, "650 nm": 66}, "permittivity_at_633_nm": {"ε1": -8.3, "ε2": 10}, "dip_in_reflectance": {"wavelength_nm": 420, "reflectance_percent": 29}, "interband_ε2": {"0.5 eV": 110, "0.75 eV": 97, "1 eV": 48, "1.25 eV": 30, "1.5 eV": 21, "2 eV": 9.4, "3 eV": 6.8, "5 eV": 17}, "plasmonic_quality_−ε1/ε2_at_633_nm": 0.83, "colour_CIELAB": {"L*": 76, "a*": 8, "b*": 23, "C*": 24}, "sunlight_absorbed_by_an_opaque_piece_percent": 38, "daylight_through_a_10_nm_film_percent": 46, "absorption_of_a_small_sphere_in_water_um2_per_um3": {"400 to 700 nm": 24, "700 to 1350 nm": 4.2}, "mean_interband_ε2_from_800_to_2500_nm": 60}, "structure": {"cell": {"a": 6.422}, "sites": [["Sc", "8c", 0.25, 0.25, 0.25], ["Rh", "4a", 0, 0, 0], ["Ir", "4b", 0.5, 0.5, 0.5]], "relaxed_in": "r²SCAN", "starting_structure": "a calculated one from the Open Quantum Materials Database"}, "ground_state": {"method": "r²SCAN", "program": "dft", "energy_above_hull_meV_per_atom": 0, "magnetic_order": "none"}, "notes_on_the_results": {"notes": ["The mean ε₁ first rises through zero at 0.51 eV, but with an ε₂ of 122 that is too damped to count as a plasmon. The lowest zero that is sharp, or has little loss, is the plasmon at 11.25 eV.", "Up to 8 eV, the mean ε₂ of the transitions between bands has a local peak of 23 at 4.6 eV. It is already over 1 at 0.3 eV, the lowest energy that is looked at, so no onset is given. A clear window, in which it stays under 1 just above the plasmon, is looked for only where the plasmon lies under 5 eV.", "Between 0.5 and 5 eV, a small sphere of it in water absorbs with its most prominent peak at 2.36 eV, where its cross-section for each volume is 34 μm² per μm³ and ε is −1.6 + 6.9i. The sphere's plasmon needs ε₁ near −3.5 and a small ε₂."]}, "run_times": {"this_property": ["r²SCAN single point with independent-particle optics (4 atoms, 1,024 k-points, 41 empty bands, k·p interpolation between the k-points): 4.0 min on 4 vCPUs (AMD EPYC)."]}}